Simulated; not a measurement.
{"formula": "CsPmMnBr6", "space_group": "P312", "property": "refractive index and optical absorption", "method": {"name": "r²SCAN+U+rVV10 by independent particles, moved to HSE06's gap, without excitons, local fields, phonons or spin–orbit coupling", "program": "our DFT code", "known_error": "We have no test on magnets or with 4f electrons held in the core, and in our tests on 54 other crystals with direct gaps over 1.2 eV, it missed the refractive index measured below the gap by 3% on average."}, "notes": ["In a magnet one shift for all transitions is crude, and those within an ion's own shell, which colour many such crystals, are missing. The 4f electrons of Pm are held in the core, so every transition from or to them is missing, and the real crystal can absorb light below these onsets.", "The onsets share the error of HSE06's gap. We have no test on such salts of divalent manganese, and in our tests on ten ionic halides without moments, to which it gave 4 to 6 eV, HSE06 was 1.1 to 2.6 eV narrower than the measured band gap.", "Coordinates of k are in the reciprocal axes of the conventional cell.", "The remaining notes are on the crystal's structure and ground state.", "Pm is calculated as trivalent, with its 4f electrons held in the core, so their moment and levels are left out. Its PAW file is pslibrary's, regenerated with an added f projector that was set by agreement with VASP.", "In our tests on five chlorides and bromides, the gap in r²SCAN with a U was up to 1.5 eV too narrow.", "r²SCAN+U+rVV10 can choose the wrong magnetic order, or give one to a crystal that really has none."], "caution": "The crystal's structure or ground state is in some doubt; see the notes after the results.", "structure": {"cell": {"a": 7.195, "c": 7.923}, "sites": [["Cs", "1a", 0, 0, 0], ["Pm", "1d", "1/3", "2/3", 0.5], ["Mn", "1f", "2/3", "1/3", 0.5], ["Br", "6l", 0.3805, 0.0175, 0.2965]], "relaxed_in": "r²SCAN+U+rVV10 (U = 1.7 eV on Mn)", "starting_structure": "a calculated one from the Alexandria database"}, "values": {"refractive_index_at_long_wavelengths": 1.74, "electronic_permittivity": 3.04, "refractive_index_at_589_nm": 1.78, "refractive_index_at_589_nm_by_polarisation": {"across c": 1.79, "along c": 1.77}, "birefringence_at_long_wavelengths": 0.016, "birefringence_at_589_nm": 0.019, "abbe_number": 29, "onset_of_direct_absorption_at_1_per_μm_eV": 4.81, "onset_above_band_gap_eV": 0.15, "onset_of_direct_absorption_at_10_per_μm_eV": 5.55, "direct_absorption_at_589_nm_per_μm": 0, "efficiency_of_an_ideal_solar_cell_0.5_μm_thick_by_direct_absorption_percent": 0.0}, "ground_state": {"method": "r²SCAN+U+rVV10", "program": "our DFT code", "energy_above_hull_meV_per_atom": 66, "magnetic_order_without_4f_moments": "ferromagnetic", "kind_of_order_is_decided_in_this_method": false}, "notes_on_the_results": {"notes": ["Every transition is moved up by 0.74 eV, which makes the least direct gap 4.68 eV, as in HSE06. That is also its band gap, to within 0.02 eV.", "The transition across r²SCAN+U+rVV10's least direct gap, at a point near k = (0, 0, 0.08), is weak: its Kane energy 2|p|²/m is 0.15 eV, as a mean over polarisations (0.22 across c and 0.00 along c). The first transition at that point whose mean Kane energy is 1 eV or more lies 0.66 eV higher.", "Some polarisation reaches 1 per μm at 4.78 eV, and at 5.24 eV all of them do, a spread of 0.45 eV. By axis, it is first reached at 4.78 eV across c and 5.20 eV along c. In between, the strongest absorption falls back to 0.39 per μm, at 5.18 eV.", "Up to 12 eV, the mean ε₂, smoothed by 0.1 eV, has peaks of 3.3 at 6.0 eV and 4.7 at 7.7 eV.", "The remaining notes are on the crystal's structure and ground state.", "The magnetic order is undecided, since the lowest states are too close to rank with confidence. The spins lie 7.2 Å or more apart and hardly couple, so they would be paramagnetic at all but the lowest temperatures.", "The gap depends on the order: in r²SCAN+U+rVV10 and on the same k-points, another state, with opposed spins and no net moment, has a gap that is 0.16 eV wider."]}, "run_times": {"this_property": ["Our DFT code, HSE06 single point with band energies (9 atoms, 3×3×3 k-mesh, bands at 8 k-points, spin-polarised): 2.3 min on 16 vCPUs (AMD EPYC).", "Our DFT code, r²SCAN+U+rVV10 single point with independent-particle optics (9 atoms, 192 k-points, 111 bands, k·p interpolation between the k-points, spin-polarised): 34 s on 16 vCPUs (AMD EPYC).", "Our DFT code, r²SCAN+U+rVV10 single point with independent-particle optics (9 atoms, 192 k-points, 1 k-point for the optics, 38 empty bands, spin-polarised): 33 s on 16 vCPUs (Intel Xeon).", "Together these used 54 vCPU-minutes."]}}